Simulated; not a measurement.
{"formula": "Zr6PdSn2", "space_group": "P-62m", "property": "relaxed structure and formation energy", "method": {"name": "r²SCAN", "program": "dft", "known_error": "On alloys and other crystals with few anions or none in our tests, it missed measured formation enthalpies by 0.05 eV per atom and volumes by 1.5% on average. Its competing phases and elements may have used any of our builds. Put on one zero, their energies agreed within 0.13 meV per atom in nine of ten, but about one magnetic run in fifty ended in another state."}, "notes": ["A learned potential took the relaxation's first steps, and DFT finished it. No distortion of lower symmetry was looked for, except any that an order of spins or orbitals brings, so the crystal may be unstable against one.", "The values with spin–orbit coupling rest on a further run, with no atom moved. All the others leave it out.", "The hull is built from a list of measured and predicted phases of these elements, in the same method. Most of those were relaxed by a learned potential and then loosely by DFT, which in a few left the potential's cell as it was.", "In our tests the cohesive energies of 22 transition metals missed by 0.4 eV per atom on average, and a compound carries its elements' errors in proportion.", "The states at the Fermi level are averaged over about 0.1 eV.", "A label such as Zr1 counts that element's sites, in the structure's order.", "The formation energy is relative to ω-Zr (lower in r²SCAN than its usual form), fcc Pd (ferromagnetic in r²SCAN, unlike the real metal; the moments lower that metal by about 10 meV per Pd atom) and grey Sn.", "Our list of phases has no other structure of this formula, so none was compared.", "r²SCAN puts grey tin, the reference for Sn, about 0.1 eV per atom too far below white tin, the metal (against the real difference in Mehl et al., arXiv:2010.07168). So a metal's formation energy can be about 0.1 eV too high for each Sn atom, as our fit to measured intermetallics also finds, with a wide scatter. That changes its energy above the hull only where elemental Sn is a competing phase."], "structure": {"cell": {"a": 8.016, "c": 3.575}, "sites": [["Zr", "3f", 0.402, 0, 0], ["Zr", "3g", 0.7455, 0, 0.5], ["Pd", "1a", 0, 0, 0], ["Sn", "2d", "1/3", "2/3", 0.5]], "relaxed_in": "r²SCAN", "before_relaxation": {"source": "a calculated one from the Open Quantum Materials Database", "space_group": "P-62m", "cell": {"a": 8.03, "c": 3.579}, "sites": [["Zr", "3f", 0.401, 0, 0], ["Zr", "3g", 0.7432, 0, 0.5], ["Pd", "1a", 0, 0, 0], ["Sn", "2d", "1/3", "2/3", 0.5]]}}, "values": {"formation_energy_eV_per_atom": -0.523, "energy_above_hull_meV_per_atom": 16, "cohesive_energy_eV_per_atom": 5.5, "band_gap_eV": 0.0, "states_at_fermi_level_per_eV_per_atom": 0.77, "unenhanced_sommerfeld_coefficient_mJ_per_K2_per_mol_of_atoms": 1.81, "density_g_per_cm3": 7.44, "volume_Å3_per_atom": 22.1, "magnetic_order": "none", "formation_energy_with_spin_orbit_eV_per_atom": -0.524, "band_gap_with_spin_orbit_eV": 0.0, "states_at_fermi_level_with_spin_orbit_per_eV_per_atom": 0.77, "dimensions_of_bonding": 3, "is_polar": false, "nearest_neighbours_Å": {"Zr–Pd": 2.71, "Zr–Sn": 3.03}, "neighbours": {"Zr1": "4 Sn at 3.03 Å, 1 Pd at 3.22 Å and 8 Zr (2 at 3.28, 4 at 3.34 and 2 at 3.57 Å)", "Zr2": "2 Pd at 2.71 Å (82° apart), 2 Sn at 3.04 Å and 10 Zr at 3.28 to 3.57 Å", "Pd": "9 Zr (6 at 2.71 and 3 at 3.22 Å)", "Sn": "9 Zr (6 at 3.03 and 3 at 3.04 Å) and 2 Sn at 3.57 Å"}, "shortest_distances_of_other_pairs_Å": {"Pd–Pd": 3.57}, "lowest_mixture_of_other_formulas": [{"formula": "Zr5Sn3", "space_group": "P6_3/mcm", "share_of_atoms": 0.593, "formation_energy_eV_per_atom": -0.633, "structure_is_from": "the Materials Project"}, {"formula": "Zr2Pd", "space_group": "I4/mmm", "share_of_atoms": 0.333, "formation_energy_eV_per_atom": -0.49, "structure_is_from": "the Materials Project"}, {"formula": "Zr", "share_of_atoms": 0.074}], "energy_above_that_mixture_meV_per_atom": 16}, "notes_on_the_results": {"notes": ["The relaxed crystal is itself among the listed phases, one from OQMD.", "No lower state came from starting with parallel or opposed spins."]}, "run_times": {"relaxation_and_ground_state": ["The learned potential PET-MAD, first guess at the structure, which DFT may not use (9 atoms): 9 s on 4 vCPUs (Intel Xeon).", "r²SCAN single point, 10 runs (9 atoms): from 12 s to 35 s (both of those: 250 k-points, spin-polarised, light settings) on 4 vCPUs (AMD EPYC), summing to 3.4 min.", "r²SCAN single point, 2 runs (18 atoms, spin-polarised, light settings): 21 s (5×5×5 k-mesh) and 45 s (180 k-points) on 16 vCPUs (AMD EPYC).", "r²SCAN relaxation (9 atoms, 275 k-points, 5 steps): 27 s on 4 vCPUs (AMD EPYC).", "r²SCAN single point with band energies (9 atoms, 275 k-points, bands at 108 k-points): 14 s on 16 vCPUs (AMD EPYC).", "r²SCAN single point with density of states (9 atoms, 128 k-points, 1,024-point k-mesh for the density of states): 22 s on 4 vCPUs (AMD EPYC).", "r²SCAN+SOC single point with density of states (9 atoms, 128 k-points, 1,024-point k-mesh for the density of states): 29 s on 16 vCPUs (AMD EPYC).", "Together these used 47 vCPU-minutes."]}}